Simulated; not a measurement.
{"formula": "KSrGeCl5", "space_group": "C2/c", "property": "relaxed structure and formation energy", "method": {"name": "r²SCAN+rVV10", "program": "dft"}, "notes": ["A learned potential took the relaxation's first steps, and DFT finished it. No distortion of lower symmetry was looked for, except any that an order of spins or orbitals brings, so the crystal may be unstable against one.", "The hull is built from a list of measured and predicted phases of these elements, in the same method. Most of those were relaxed by a learned potential and then loosely by DFT, which in a few left the potential's cell as it was.", "A label such as Cl1 counts that element's sites, in the structure's order.", "Our list of phases has no other structure of this formula, so none was compared.", "The gap of a halide in r²SCAN+rVV10 is typically 25 to 35% too narrow, by our tests."], "structure": {"cell": {"a": 10.132, "b": 10.988, "c": 9.674, "beta": 113.2}, "sites": [["K", "4e", 0, 0.0839, 0.25], ["Sr", "4c", 0.25, 0.25, 0], ["Ge", "4e", 0, 0.4888, 0.25], ["Cl", "4e", 0, 0.8071, 0.25], ["Cl", "8f", 0.0144, 0.338, 0.0814], ["Cl", "8f", 0.2158, 0.0076, 0.0965]], "relaxed_in": "r²SCAN+rVV10", "before_relaxation": {"source": "a calculated one from the Alexandria database", "space_group": "C2/c", "cell": {"a": 10.193, "b": 11.323, "c": 10.338, "beta": 113.86}, "sites": [["K", "4e", 0, 0.0719, 0.25], ["Sr", "4c", 0.25, 0.25, 0], ["Ge", "4e", 0, 0.4779, 0.25], ["Cl", "4e", 0, 0.7935, 0.25], ["Cl", "8f", 0.0249, 0.3297, 0.0953], ["Cl", "8f", 0.2171, 0.0127, 0.089]]}}, "values": {"formation_energy_eV_per_atom": -1.962, "energy_above_hull_meV_per_atom": 102, "cohesive_energy_eV_per_atom": 3.65, "band_gap_eV": 4.21, "gap_is_direct": false, "least_direct_gap_eV": 4.25, "density_g_per_cm3": 2.53, "volume_Å3_per_atom": 30.94, "magnetic_order": "none", "dimensions_of_bonding": 3, "is_polar": false, "nearest_neighbours_Å": {"Ge–Cl": 2.37, "Sr–Cl": 2.8, "K–Cl": 3.04}, "neighbours": {"K": "7 Cl at 3.04 to 3.35 Å", "Sr": "6 Cl (2 at 2.80, 2 at 2.89 and 2 at 2.96 Å) [SrCl₆ octahedron, angles 76 to 104°]", "Ge": "4 Cl (2 at 2.37 and 2 at 2.68 Å, the nearest two 91° apart) [GeCl₄, with angles of 91, 95 and 171°]", "Cl1": "2 Sr at 2.80 Å and 1 K at 3.04 Å", "Cl2": "1 Ge at 2.37 Å, 1 Sr at 2.96 Å and 1 K at 3.27 Å", "Cl3": "1 Ge at 2.68 Å, 1 Sr at 2.89 Å and 2 K at 3.20 and 3.35 Å"}, "shortest_distances_of_other_pairs_Å": {"Sr–Ge": 3.96}, "lowest_mixture_of_other_formulas": [{"formula": "KGeCl3", "space_group": "P2_1/m", "share_of_atoms": 0.625, "formation_energy_eV_per_atom": -1.544, "structure_is_by_analogy": true}, {"formula": "SrCl2", "space_group": "Pnma", "share_of_atoms": 0.375, "formation_energy_eV_per_atom": -2.932, "structure_is_by_analogy": true}], "energy_above_that_mixture_meV_per_atom": 102}, "notes_on_the_results": {"notes": ["Through its 6 Cl, Sr shares corners with 2 Sr (Sr–Cl–Sr 154°) and 4 Ge. Through its 4 Cl, Ge shares corners with 4 Sr. That count leaves out K.", "The formation energy is relative to bcc K, fcc Sr (ferromagnetic in r²SCAN+rVV10, unlike the real metal; the moments lower that metal by about 8 meV per Sr atom), diamond Ge and Cl₂ molecules.", "The SrCl₂ in the mixture lies 9 meV per atom below a measured form, which is in space group Fm-3m (COD 1541509).", "No moments survive from a start with parallel spins.", "The band gap is indirect, from a point near k = (0.32, 0.33, −0.58) to the zone-boundary point k = (0.5, 0.5, −0.5). At their nearest, the two edges' k-points lie 0.18 Å⁻¹ apart. The least direct gap lies at a point near k = (0.32, 0.48, −0.56). Here k is in the reciprocal axes of the conventional cell."], "on_the_method": {"known_error": "On compounds with a large volume per atom in our tests, it missed measured formation enthalpies by 0.06 eV per atom and volumes by 1.7% on average. Its competing phases and elements may have used any of our builds. Put on one zero, their energies agreed within 0.13 meV per atom in nine of ten, but about one magnetic run in fifty ended in another state."}}, "run_times": {"relaxation_and_ground_state": ["The learned potential PET-MAD, first guess at the structure, which DFT may not use (16 atoms): 14 s on 4 vCPUs (AMD EPYC).", "r²SCAN+rVV10 single point (16 atoms, 18 k-points, spin-polarised): 19 s on 4 vCPUs (Intel Xeon).", "r²SCAN+rVV10 single point (16 atoms, 96 k-points): 16 s on 16 vCPUs (Intel Xeon).", "r²SCAN+rVV10 relaxation (16 atoms, 18 k-points, 7 steps): 15 s on 16 vCPUs (Intel Xeon).", "r²SCAN+rVV10 single point with band energies, 4 runs (16 atoms, 3×3×3 k-mesh): from 10 s (bands at 15 k-points) to 16 s (bands at 45 k-points) on 16 vCPUs (Intel Xeon), summing to 48 s.", "Together these used 23 vCPU-minutes."]}}